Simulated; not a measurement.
{"formula": "CsZnUTe3", "space_group": "Cmcm", "property": "Bader charges", "method": {"name": "r²SCAN+rVV10, with Bader's analysis of the density", "program": "our DFT code", "known_error": "In our tests on over 100 crystals, our DFT code's and VASP's mean charges of an element differed by 0.01 e in the median, and by about 0.3 e at most, in perchlorates, where our DFT code's match a calculation with all the electrons."}, "notes": ["A Bader charge is not an oxidation state: in a salt it's usually smaller, and in an alloy it also counts how the atoms share the space.", "Our own script averages the atoms' charges, and gives any maximum of the density on a bond between two like atoms of a non-metal or metalloid to those atoms.", "The values leave out spin–orbit coupling.", "The remaining notes are on the crystal's structure and ground state.", "A partly filled 5f shell has several states in r²SCAN, and a calculation can end in one that is up to 0.1 eV per atom above the lowest, with another gap and another ranking of the magnetic orders.", "The ground state's moments on uranium are the spins alone, without the orbital moments that spin–orbit coupling brings. The real moments on uranium, and their order, may be quite different, or they may vanish.", "The ground state's two gaps alone don't show whether spin–orbit coupling has inverted the bands.", "With spin–orbit coupling a gap in r²SCAN+rVV10 is usually too narrow, unless the bands are inverted, so it needn't be nearer the real one than the gap without.", "r²SCAN+rVV10 can choose the wrong magnetic order, or give one to a crystal that really has none."], "caution": "The crystal's structure or ground state is in some doubt; see the notes after the results.", "values": {"mean_charges_e": {"Cs": 0.78, "Zn": 0.52, "U": 1.7, "Te": -1.0}, "mean_basin_volumes_Å3": {"Cs": 39.5, "Zn": 16.9, "U": 24.0, "Te": 47.6}}, "structure": {"cell": {"a": 4.474, "b": 16.673, "c": 11.96}, "sites": [["Cs", "4c", 0, 0.2579, 0.25], ["Zn", "4c", 0, 0.5413, 0.25], ["U", "4a", 0, 0, 0], ["Te", "4c", 0, 0.9427, 0.25], ["Te", "8f", 0, 0.3734, 0.5639]], "relaxed_in": "r²SCAN+rVV10", "starting_structure": "a calculated one from the Open Quantum Materials Database"}, "ground_state": {"method": "r²SCAN+rVV10", "program": "our DFT code", "energy_above_hull_meV_per_atom": 0, "magnetic_order": "ferromagnetic", "kind_of_order_is_decided_in_this_method": false}, "notes_on_the_results": {"notes": ["The remaining notes are on the crystal's structure and ground state.", "The magnetic order is undecided, since the lowest states are too close to rank with confidence.", "In r²SCAN+rVV10, a gap as narrow as this crystal's is often half the real one, or less."]}, "run_times": {"this_property": ["Our DFT code, r²SCAN+rVV10 single point with Bader charges (12 atoms, 120 k-points, spin-polarised): 2.7 min on 16 vCPUs (Intel Xeon)."]}}